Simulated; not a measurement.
{"formula": "RbKCdH4", "space_group": "Cmcm", "property": "spin–orbit splittings at the band edges", "method": {"name": "r²SCAN with spin–orbit coupling", "program": "dft", "known_error": "In our tests on 11 semiconductors with no atom heavier than tellurium, r²SCAN's split-off energies were typically 5% under the measured ones (in Carrier and Wei, arXiv:cond-mat/0403409), while its gaps are usually too narrow, and its spin splittings have had only one test against measurement (Sakano et al., arXiv:1205.3005)."}, "notes": ["The bands, and so the gap, were made self-consistent with spin–orbit coupling, with no atom moved.", "The crystal has an inversion, which with time reversal keeps every level twofold, so no band's spins are split.", "Coordinates of k are in the reciprocal axes of the conventional cell.", "The remaining notes are on the crystal's structure and ground state.", "The gap in r²SCAN is typically 20 to 30% too narrow, by our tests."], "values": {"r²SCAN_gap_without_the_coupling_eV": 3.43, "r²SCAN_gap_with_the_coupling_eV": 3.43, "valence_top_at": "Γ", "conduction_bottom_at": "zone-boundary point k = (0, 1, 0)", "valence_spin_splitting_meV": 0, "valence_spin_splitting_coefficient_α_eV_Å": 0, "conduction_spin_splitting_meV": 0, "conduction_spin_splitting_coefficient_α_eV_Å": 0}, "structure": {"cell": {"a": 6.268, "b": 10.743, "c": 8.481}, "sites": [["Rb", "4c", 0, 0.3118, 0.25], ["K", "4a", 0, 0, 0], ["Cd", "4c", 0, 0.6549, 0.25], ["H", "8f", 0, 0.2444, 0.578], ["H", "8g", 0.2379, 0.5545, 0.25]], "relaxed_in": "r²SCAN", "starting_structure": "a calculated one from the Alexandria database"}, "ground_state": {"method": "r²SCAN", "program": "dft", "energy_above_hull_meV_per_atom": 17, "magnetic_order": "none"}, "notes_on_the_results": {"notes": ["Without the coupling, neither edge is a threefold level that lies clear of the other bands, so no split-off energy is given."]}, "run_times": {"this_property": ["r²SCAN+SOC single point with band energies (14 atoms, 45 k-points, with a search for the band edges over many further k-points): 17 s on 16 vCPUs (Intel Xeon)."]}}